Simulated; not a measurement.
{"formula": "Cu2GaBS4", "space_group": "I-4", "property": "piezoelectric response", "method": {"name": "r²SCAN, from the Berry phases and stresses of strained cells, the Born charges and the vibrations at Γ, at 0 K", "program": "dft", "known_error": "In our tests of r²SCAN on three crystals like wurtzite, d₃₃ was 2 to 20% from the measured one, and a soft crystal's coefficients, or those whose electrons' and atoms' parts largely cancel, can be much further off."}, "notes": ["The coefficients are the independent ones of one domain, in Voigt's notation, with x along a and y in the plane of a and b. e is for a held strain, and d for a free crystal.", "The remaining notes are on the crystal's structure and ground state.", "r²SCAN puts Cu's and Ag's filled d levels too high, so such a compound's gap is typically 0.6 to 1.1 eV too narrow, and can close."], "caution": "Some of these results are doubtful; see the notes after them.", "structure": {"cell": {"a": 5.138, "c": 9.849}, "sites": [["Cu", "2a", 0, 0, 0], ["Cu", "2c", 0, 0.5, 0.25], ["Ga", "2b", 0, 0, 0.5], ["B", "2d", 0, 0.5, 0.75], ["S", "8g", 0.2184, 0.2778, 0.8627]], "relaxed_in": "r²SCAN", "starting_structure": "a calculated one from the Open Quantum Materials Database"}, "values": {"largest_longitudinal_e_C_per_m2": 0.08, "largest_longitudinal_d_pC_per_N": 0.8, "largest_shear_d_pC_per_N": 2.5, "size_of_hydrostatic_d_pC_per_N": 0.0, "largest_longitudinal_g_mV_m_per_N": 9.3, "largest_thickness_coupling_k2_percent": 0.0, "largest_shear_thickness_coupling_k2_percent": 0.2, "largest_clamped_film_e31f_C_per_m2": 0.13, "largest_harvesting_figure_GPa": 0.2, "e_C_per_m2": {"e14": -0.1, "e15": -0.01, "e31": -0.09, "e36": 0.0}, "d_pC_per_N": {"d14": -1.4, "d15": -0.2, "d31": -1.3, "d36": 0.0}, "elastic_constants_GPa": {"C11": 145, "C12": 75.5, "C13": 81.6, "C33": 148, "C44": 65.7, "C66": 66.9, "C16": -1.0}}, "ground_state": {"method": "r²SCAN", "program": "dft", "energy_above_hull_meV_per_atom": 9, "magnetic_order": "none"}, "notes_on_the_results": {"notes": ["The longitudinal e is largest in size along (x, y, z) = (0.71, 0.40, 0.58), at −0.08 C/m². Of that, +0.61 comes from the electrons with the atoms held, and −0.69 from the atoms' shifts.", "A plate's most nearly longitudinal thickness vibration has a coupling k² of under 0.1%, however the plate is cut. A shear thickness vibration's k² is up to 0.2%, with the normal along (x, y, z) = (0.75, 0.67, 0.00).", "In a film that its substrate holds in the plane, the transverse coefficient e₃₁,f, which is the charge on its faces for a stretch in the plane, is up to 0.13 C/m² in size, with the film's normal along (x, y, z) = (−0.31, 0.73, 0.62). The harvesting figure e₃₁,f²/ε is up to 0.2 GPa, with the normal along (x, y, z) = (−0.31, 0.73, 0.61), where the film's relative permittivity is 9.5.", "In size, the largest longitudinal d is 0.8 pC/N, along (x, y, z) = (−0.31, 0.75, 0.58). The largest voltage coefficient g of a plate with electrodes on its faces, which is d over the free crystal's permittivity, both along its normal, is 9.3 mV m/N, along (x, y, z) = (−0.31, 0.76, 0.57). The largest shear coefficient of any cut is 2.5 pC/N in size, with the field along c, and the shear in the plane normal to the field. The crystal isn't polar, so an equal pressure on all sides gives no polarisation.", "The electrons' and the atoms' parts largely cancel, so e and the figures that follow from it are rough."]}, "run_times": {"this_property": ["r²SCAN DFPT Γ-point phonons, permittivity and Born charges with their ground state (8 atoms, 128 k-points, 128-point k-mesh for the field's response in a reduced basis): 3.0 min on 16 vCPUs (AMD EPYC).", "r²SCAN single point with Berry-phase polarisation, 5 runs (8 atoms, 5×5×5 k-mesh): 10 to 21 s each on 4 vCPUs (AMD EPYC), summing to 84 s.", "Together these used 54 vCPU-minutes."]}}